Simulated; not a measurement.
{"formula": "Y4ScIn3", "space_group": "R-3m", "property": "Bader charges", "method": {"name": "r²SCAN, with Bader's analysis of the density", "program": "our DFT code", "known_error": "In our tests on over 100 crystals, our DFT code's and VASP's mean charges of an element differed by 0.01 e in the median, and by about 0.3 e at most, in perchlorates, where our DFT code's match a calculation with all the electrons."}, "notes": ["Sites are numbered by element in the order of the structure's list, and are given only where an element's atoms differ by 0.05 e or more.", "A Bader charge is not an oxidation state: in a salt it's usually smaller, and in an alloy it also counts how the atoms share the space.", "Our own script averages the atoms' charges, and gives any maximum of the density on a bond between two like atoms of a non-metal or metalloid to those atoms.", "Electrons between the atoms, as in an electride, count as an atom's unless the density has a maximum there.", "The remaining notes are on the crystal's structure and ground state.", "r²SCAN can give a metal moments that are too large, or that the real one lacks, and can choose the wrong order."], "caution": "The crystal's structure or ground state is in some doubt; see the notes after the results.", "values": {"mean_charges_e": {"Y": 1.33, "Sc": 0.66, "In": -1.99}, "charges_of_unlike_sites_e": {"Y1": 1.38, "Y2": 1.27, "In1": -1.83, "In2": -2.06}, "mean_basin_volumes_Å3": {"Y": 19.5, "Sc": 20.0, "In": 39.8}}, "structure": {"cell": {"a": 5.327, "c": 26.576}, "sites": [["Y", "6c", 0, 0, 0.1283], ["Y", "6c", 0, 0, 0.3812], ["Sc", "3a", 0, 0, 0], ["In", "3b", 0, 0, 0.5], ["In", "6c", 0, 0, 0.2613]], "relaxed_in": "r²SCAN", "starting_structure": "a calculated one from the Alexandria database"}, "ground_state": {"method": "r²SCAN", "program": "our DFT code", "energy_above_hull_meV_per_atom": 92, "magnetic_order": "antiferromagnetic"}, "notes_on_the_results": {"notes": ["The remaining notes are on the crystal's structure and ground state.", "In its magnetic order, a distortion strains the crystal by up to 2.3% and shifts atoms by up to 0.02 Å, which is averaged out in the structure that is given."]}, "run_times": {"this_property": ["Our DFT code, r²SCAN single point with Bader charges (16 atoms, 256 k-points, spin-polarised): 1.7 min on 16 vCPUs (AMD EPYC)."]}}